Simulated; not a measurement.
{"formula": "Y2Pd2Pb", "space_group": "P4/mbm", "property": "plasma frequency and Fermi velocity", "method": {"name": "r²SCAN", "program": "The DFT code and BoltzTraP2 26.3.1", "known_error": "In our tests on 28 metals, its plasma frequencies missed the measured ones by 13% in the median and were mostly too high, most of all in the magnets Fe and FeSn, at 1.7 and 2.6 times the measured."}, "notes": ["BoltzTraP2 interpolated the bands from 252 irreducible k-points. The sums over the Fermi surface are at 300 K, without spin–orbit coupling. The plasma frequency is Drude's, unscreened. All electrons are taken to have one mean free path λ, which isn't calculated. Correlations that make electrons heavier are left out."], "values": {"plasma_frequency_eV": 4.27, "rms_fermi_velocity_1e5_m_per_s": 5.7, "resistivity_times_mean_free_path_1e-16_ohm_m2": 16.7, "lowest_plasma_frequency_eV": 3.63, "highest_plasma_frequency_eV": 5.31, "resistivity_times_mean_free_path_along_best_axis_1e-16_ohm_m2": 12.1, "resistivity_times_mean_free_path_along_worst_axis_1e-16_ohm_m2": 20.7}, "structure": {"cell": {"a": 7.81, "c": 3.678}, "sites": [["Y", "4g", 0.1741, 0.6741, 0], ["Pd", "4h", 0.3752, 0.8752, 0.5], ["Pb", "2b", 0, 0, 0.5]], "relaxed_in": "r²SCAN", "starting_structure": "a measured one from the Crystallography Open Database"}, "ground_state": {"method": "r²SCAN", "program": "dft", "energy_above_hull_meV_per_atom": 0, "magnetic_order": "none"}, "notes_on_the_results": {"notes": ["The plasma frequency is 3.63 eV in the ab plane and 5.31 along c, with a root mean square of 4.27. On their own k-mesh, these sums have 0.48 states per eV and atom at the Fermi level.", "The resistivity times λ is 20.7 × 10⁻¹⁶ Ω m² in the ab plane and 12.1 along c, with a harmonic mean of 16.7."]}, "run_times": {"this_property": ["r²SCAN single point with band energies (10 atoms, 192 k-points, bands at 48 k-points): 20 s on 4 vCPUs (AMD EPYC).", "r²SCAN single point with band energies, 4 runs (10 atoms, 192 k-points): from 12 s (bands at 105 k-points) to 17 s (bands at 252 k-points) on 16 vCPUs (AMD EPYC), summing to 58 s.", "BoltzTraP2, band interpolation and Boltzmann transport, 3 runs (10 atoms, 9 bands): from 4 s (48 irreducible k-points) to 5 s (252 irreducible k-points) on 4 vCPUs (Intel Xeon), summing to 13 s.", "Together these used 18 vCPU-minutes."]}}